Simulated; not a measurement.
{"formula": "LaNi4ZnGa2", "space_group": "R-3m", "property": "plasma frequency and Fermi velocity", "method": {"name": "r²SCAN", "program": "The DFT code and BoltzTraP2 26.3.1", "known_error": "In our tests on 28 metals, its plasma frequencies missed the measured ones by 13% in the median and were mostly too high, most of all in the magnets Fe and FeSn, at 1.7 and 2.6 times the measured."}, "notes": ["BoltzTraP2 interpolated the bands from 564 irreducible k-points. The sums over the Fermi surface are at 300 K, without spin–orbit coupling. The plasma frequency is Drude's, unscreened. All electrons are taken to have one mean free path λ, which isn't calculated. Correlations that make electrons heavier are left out."], "structure": {"cell": {"a": 4.021, "c": 25.558}, "sites": [["La", "3a", 0, 0, 0], ["Ni", "6c", 0, 0, 0.1333], ["Ni", "6c", 0, 0, 0.4084], ["Zn", "3b", 0, 0, 0.5], ["Ga", "6c", 0, 0, 0.2348]], "relaxed_in": "r²SCAN", "starting_structure": "a calculated one from the Alexandria database"}, "values": {"plasma_frequency_eV": 4.56, "rms_fermi_velocity_1e5_m_per_s": 4.79, "resistivity_times_mean_free_path_1e-16_ohm_m2": 12.3, "lowest_plasma_frequency_eV": 3.82, "highest_plasma_frequency_eV": 4.89, "resistivity_times_mean_free_path_along_best_axis_1e-16_ohm_m2": 11.1, "resistivity_times_mean_free_path_along_worst_axis_1e-16_ohm_m2": 15.9}, "ground_state": {"method": "r²SCAN", "program": "dft", "energy_above_hull_meV_per_atom": 59, "magnetic_order": "none"}, "notes_on_the_results": {"notes": ["The plasma frequency is 4.89 eV in the ab plane and 3.82 along c, with a root mean square of 4.56. On their own k-mesh, these sums have 0.52 states per eV and atom at the Fermi level.", "The resistivity times λ is 11.1 × 10⁻¹⁶ Ω m² in the ab plane and 15.9 along c, with a harmonic mean of 12.3."]}, "run_times": {"this_property": ["r²SCAN single point with band energies (8 atoms, 400 k-points, bands at 80 k-points): 17 s on 4 vCPUs (AMD EPYC).", "r²SCAN single point with band energies, 4 runs (8 atoms, 400 k-points): from 7 s (bands at 320 k-points) to 17 s (bands at 564 k-points) on 16 vCPUs (AMD EPYC), summing to 43 s.", "BoltzTraP2, band interpolation and Boltzmann transport, 3 runs (8 atoms, 5 bands): from 7 s (80 irreducible k-points) to 8 s (213 irreducible k-points) on 4 vCPUs (AMD EPYC), summing to 22 s.", "Together these used 14 vCPU-minutes."]}}